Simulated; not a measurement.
{"formula": "Ba2HfO4", "space_group": "Pbam", "property": "refractive index and optical absorption", "method": {"name": "r²SCAN by independent particles, moved to HSE06's gap, without excitons, local fields, phonons or spin–orbit coupling", "program": "dft", "known_error": "In our tests on 54 crystals with direct gaps over 1.2 eV, it missed the refractive index measured below the gap by 3% on average, while Abbe numbers were about a quarter too high, and absorption near the edge was often only half the measured."}, "notes": ["The remaining notes are on the crystal's structure and ground state.", "The gap in r²SCAN is typically 20 to 30% too narrow, by our tests."], "caution": "The crystal's structure or ground state is in some doubt; see the notes after the results.", "values": {"refractive_index_at_long_wavelengths": 1.97, "electronic_permittivity": 3.9, "refractive_index_at_589_nm": 2.01, "refractive_index_at_589_nm_by_polarisation": {"along a": 2.0, "along b": 1.99, "along c": 2.04}, "birefringence_at_long_wavelengths": 0.048, "birefringence_at_589_nm": 0.054, "abbe_number": 39, "onset_of_direct_absorption_at_1_per_μm_eV": 4.78, "onset_above_band_gap_eV": 0.37, "onset_of_direct_absorption_at_10_per_μm_eV": 5.73, "direct_absorption_at_589_nm_per_μm": 0, "efficiency_of_an_ideal_solar_cell_0.5_μm_thick_by_direct_absorption_percent": 0.0}, "structure": {"cell": {"a": 6.434, "b": 10.695, "c": 3.423}, "sites": [["Ba", "4g", 0.0623, 0.3229, 0], ["Hf", "2b", 0, 0, 0.5], ["O", "4g", 0.1966, 0.0477, 0], ["O", "4h", 0.1274, 0.8236, 0.5]], "relaxed_in": "r²SCAN", "starting_structure": "a guess, made by putting other elements into a known structure and scaling its cell"}, "ground_state": {"method": "r²SCAN", "program": "dft", "energy_above_hull_meV_per_atom": 143, "magnetic_order": "none"}, "notes_on_the_results": {"notes": ["Every transition is moved up by 0.97 eV, which makes the least direct gap 4.46 eV, as in HSE06. The band gap in HSE06 is 4.40 eV, and without phonons nothing is absorbed between the two.", "The transition across r²SCAN's least direct gap, at Γ, is weak: its Kane energy 2|p|²/m is 0.19 eV, as a mean over polarisations (0.00 along a, 0.56 along b and 0.00 along c). The first transition at that point whose mean Kane energy is 1 eV or more lies 1.45 eV higher.", "Direct absorption that is under 1 per μm, but can still matter in a thick piece, begins at the least direct gap of 4.46 eV.", "Some polarisation reaches 1 per μm at 4.77 eV, and at 5.19 eV all of them do, a spread of 0.42 eV. By axis, it is first reached at 4.83 eV along a, 5.19 eV along b and 4.77 eV along c.", "Up to 11 eV, the mean ε₂, smoothed, has peaks of 6.0 at 8.1 eV and 4.9 at 9.7 eV.", "The onsets share the error of HSE06's gap. In our tests on crystals other than halides to which it gave 4 to 6 eV, HSE06 missed 14 measured band gaps by 0.4 eV on average, nearly always too narrow, and 28 edges of absorption by as much, either way.", "The remaining notes are on the crystal's structure and ground state.", "The crystal lies 143 meV per atom above another structure of this formula, one from the Materials Project in space group I4/mmm."]}, "run_times": {"this_property": ["HSE06 single point with band energies (14 atoms, 30 k-points, bands at 8 k-points): 22 s on 16 vCPUs (AMD EPYC).", "r²SCAN single point with independent-particle optics, 2 runs (14 atoms, 72 k-points): 32 s (1 k-point for the optics, 54 empty bands) and 7.4 min (78 empty bands) on 4 vCPUs.", "Together these used 38 vCPU-minutes."]}}